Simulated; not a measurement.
{"formula": "TiMnCoGe", "space_group": "F-43m", "property": "infrared spectrum", "method": {"name": "r²SCAN, from the harmonic vibrations at Γ and the Born charges", "program": "dft", "known_error": "In our tests of r²SCAN on 200 measured infrared and Raman lines of 41 crystals, half of the frequencies were within 1.6% and nine in ten within 7%, soft ones worst, but no intensity was compared with a measurement."}, "notes": ["By symmetry, the optical modes are 3T2, seen in both Raman and infrared spectra.", "Only a few kinds of bond are examined in naming a mode's motion, so it may also stretch others.", "The lines are at their harmonic, transverse frequencies. Stability away from Γ wasn't calculated. Intensities are areas, averaged over directions and for a mole of the formula as it's written. A relative one has the largest as 100. Only the main shares of the kinetic energy are given.", "The remaining notes are on the crystal's structure and ground state.", "r²SCAN puts the magnetic metals Cr, Fe and Co too low in energy beside many of their compounds, so one that has been made can seem unstable, most of all where that element is among its competing phases.", "In an intermetallic compound, boride, carbide or silicide of a transition metal, the gap in r²SCAN can be too wide as well as too narrow."], "caution": "Some of these results are doubtful; see the notes after them.", "structure": {"cell": {"a": 5.768}, "sites": [["Ti", "4a", 0, 0, 0], ["Mn", "4c", 0.25, 0.25, 0.25], ["Co", "4d", 0.75, 0.75, 0.75], ["Ge", "4b", 0.5, 0.5, 0.5]], "relaxed_in": "r²SCAN", "starting_structure": "a calculated one from the Open Quantum Materials Database"}, "values": {"infrared_active_lines": 3, "strongest_line_cm-1": 276, "its_intensity_km_per_mol": 2212, "total_intensity_km_per_mol": 5283, "highest_polar_longitudinal_frequency_cm-1": 371, "lines": [{"frequency_cm-1": 238, "symmetry": "T2", "relative_intensity": 52, "raman_active": true, "kinetic_energy": "Ge 67%, Co 21%", "motion": "stretches Co–Ge and Mn–Ge"}, {"frequency_cm-1": 276, "symmetry": "T2", "relative_intensity": 100, "raman_active": true, "kinetic_energy": "Ti 57%, Co 42%"}, {"frequency_cm-1": 298, "symmetry": "T2", "relative_intensity": 87, "raman_active": true, "kinetic_energy": "Mn 71%, Ti 16%", "motion": "stretches Mn–Ge"}]}, "ground_state": {"method": "r²SCAN", "program": "dft", "energy_above_hull_meV_per_atom": 172, "magnetic_order": "none"}, "notes_on_the_results": {"notes": ["The second strongest line, at 298 cm⁻¹, is 87% as strong as the strongest, so a small error could make them change places.", "The Born charges, as means over directions and each element's atoms, are 5.59 for Ti, −5.61 for Mn, −4.34 for Co and 4.36 for Ge. A flat surface's strongest phonon polariton, at which the permittivity is −1, lies at 369 cm⁻¹, and most of its motion is that of lines of higher frequency than the one at 276 cm⁻¹."]}, "run_times": {"this_property": ["r²SCAN DFPT Γ-point phonons, permittivity and Born charges with their ground state (4 atoms, 9×9×9 k-mesh, further k-points of its own for the field's response): 28 s on 4 vCPUs (AMD EPYC)."]}}